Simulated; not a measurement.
{"formula": "Pd4Pt3Ag", "space_group": "C2/m", "property": "magnetic ground state among collinear orders", "method": {"name": "r²SCAN", "program": "dft", "known_error": "On metals with no moment on V to Ni or in an f shell in our tests, it told rightly whether a magnet has a net moment or is an antiferromagnet in 4 of 7, gave moments to 7 of 18 that have no magnetic order, and made weak magnets' moments several times too large. Its competing phases and elements may have used any of our builds. Put on one zero, their energies agreed within 0.13 meV per atom in nine of ten, but about one magnetic run in fifty ended in another state."}, "notes": ["The moments are spins alone, and a site's is that within a sphere whose radius is about 0.4 of its atom's shortest bond.", "A label such as Pd1 counts that element's sites, in the structure's order.", "The values with spin–orbit coupling rest on a further run, with no atom moved and the spins started along c. All the others leave it out."], "caution": "Some of these results are doubtful; see the notes after them.", "values": {"magnetic_order": "ferromagnetic", "kind_of_order_is_decided_in_this_method": true, "net_moment_μB_per_formula_unit": 2.45, "magnetisation_T": 0.23, "site_moments_μB": {"Pd1": 0.34, "Pd2": 0.3, "Pt1": 0.43, "Pt2": 0.41}, "spin_polarisation_at_fermi_level_percent": -42, "with_spin_orbit": {"sizes_of_spin_moments_μB": {"Pd": 0.0, "Pt": 0.0}, "net_spin_moment_μB_per_formula_unit": 0.0}, "without_it_on_the_same_k_points": {"sizes_of_spin_moments_μB": {"Pd": 0.31, "Pt": 0.4}, "net_spin_moment_μB_per_formula_unit": 2.36}, "list_of_orders": [{"order": "parallel spins", "energy_meV_per_magnetic_atom": 0}, {"order": "no moments", "energy_meV_per_magnetic_atom": 3.3}]}, "structure": {"cell": {"a": 8.797, "b": 3.943, "c": 7.914, "beta": 116.74}, "sites": [["Pd", "4i", 0.2462, 0, 0.8742], ["Pd", "4i", 0.2511, 0, 0.3748], ["Pt", "2a", 0, 0, 0], ["Pt", "4i", 0.497, 0, 0.7565], ["Ag", "2c", 0, 0, 0.5]], "relaxed_in": "r²SCAN", "starting_structure": "a calculated one from the Alexandria database"}, "ground_state": {"method": "r²SCAN", "program": "dft", "energy_above_hull_meV_per_atom": 38}, "notes_on_the_results": {"notes": ["By their coarse meshes of k-points, the list's energies can be several meV off.", "The polarisation is averaged over about 0.1 eV, and is negative since it favours the minority spin.", "DFT often gives a metal weak moments that the real one lacks, so this one's may not be real.", "This is the lowest state found from 11 collinear starts. The list's distances and energies, per Pd or Pt atom, are from rougher runs with fewer k-points, on the structure relaxed from parallel spins. With the two compared states relaxed and with the full k-points, the best other state lies 4.2 meV per Pd or Pt atom higher.", "Its states at the Fermi level have no value with spin–orbit coupling, since the ground state and the further runs with it and without it don't all have the same net moment, which may or may not be the coupling's doing.", "The moments vanish in a run with spin–orbit coupling, so the magnetic order that is given may exist only without it."]}}